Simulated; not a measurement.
{"formula": "Sr2MnWO6", "space_group": "P2_1/c", "property": "lattice thermal conductivity", "of": {"temperature_K": 300}, "method": {"name": "the phonons' Boltzmann equation with three-phonon, four-phonon and isotope scattering but none by spins, and wave-like tunnelling between branches, on forces from r²SCAN+U", "program": "The DFT code, phono3py 4.13 and FourPhonon 1.3, with our own scripts for the force constants", "known_error": "In our test of r²SCAN near 300 K on 44 crystals that are bonded in three dimensions, it lay typically 13% above single crystals' measured values and 50% above polycrystals', and one in ten was off by a factor of 2. None of those was a metal or a magnet, or held hydrogen."}, "notes": ["The conductivity is a mean over directions, for the perfect lattice as it is at 0 K, whether or not that survives to this temperature.", "The force constants were fitted to the forces in 36 randomly displaced supercells, with Born charges found by perturbation theory with PBEsol+U, on the crystal as relaxed in that, with a U of 3.9 eV on Mn and 6.2 eV on W.", "The forces are those of the antiferromagnetic state that was calculated, at 0 K. Heat that the spins carry is left out, and so is their scattering of phonons. That scattering would lower the lattice's part, above all where the spins are disordered. In our test at 300 K, MnF₂, MnO and MnTe, and NiO and Fe₂O₃ with a U, came out at 0.7 to 1.4 times their measured conductivities, but Cr₂O₃ at 3.4 times.", "The strongest bonds set the cubic forces' share, which says little of a loosely held atom.", "The carriers' medians are weighted by the heat that each mode carries, and that of the free path needn't be the product of the other two. These medians follow whichever modes still carry the heat, so more scattering can raise them.", "Branches are counted from the lowest at each wavevector.", "The phonons' mesh has 405 wavevectors, and a listed mode's share of the heat is that of all its equivalent wavevectors together. The modes nearest Γ also stand for the longer waves that the mesh misses, so their shares, and those of the lowest frequencies, depend on the mesh.", "Tunnelling between branches is in the conductivity, and is left out of the shares of the heat and of the medians.", "The grains' walls are taken to scatter every phonon. The values by axis within one grain have the bulk crystal's tunnelling.", "The heat capacity and the diffusivity too are the vibrations' alone.", "Wavevectors q are in the reciprocal axes of the conventional cell.", "The values leave out spin–orbit coupling.", "The remaining notes are on the crystal's structure and ground state.", "In our tests on oxides of divalent Mn or Ni, the gap in r²SCAN with a U was mostly too narrow, by up to 1.8 eV.", "r²SCAN+U can choose the wrong magnetic order, or give one to a crystal that really has none."], "caution": "The crystal's structure or ground state is in some doubt; see the notes after the results.", "structure": {"cell": {"a": 5.679, "b": 5.694, "c": 9.819, "beta": 125.24}, "sites": [["Sr", "4e", 0.2543, 0.028, 0.7495], ["Mn", "2a", 0, 0, 0], ["W", "2d", 0.5, 0, 0.5], ["O", "4e", 0.2006, 0.0135, 0.2648], ["O", "4e", 0.2665, 0.7041, 0.0325], ["O", "4e", 0.3332, 0.2323, 0.0347]], "relaxed_in": "r²SCAN+U (U = 1.7 eV on Mn and 3 eV on W)", "starting_structure": "a measured one from the Crystallography Open Database"}, "values": {"conductivity_W_per_m_K": 2.8, "conductivity_by_axis_W_per_m_K": {"a": 2.8, "b": 2.6, "c": 3.1}, "isotopically_pure_conductivity_W_per_m_K": 2.8, "conductivity_in_100_nm_grains_W_per_m_K": 2.2, "conductivity_by_axis_within_one_100_nm_grain_W_per_m_K": {"a": 2.1, "b": 2.0, "c": 2.3}, "frequency_below_which_heat_is_carried_in_100_nm_grains_cm-1": {"50%": 64, "90%": 337}, "percent_of_heat_by_the_lowest_three_branches_in_100_nm_grains": 59, "lattice_thermal_diffusivity_mm2_per_s": 1.1, "isochoric_heat_capacity_MJ_per_m3_K": 2.59, "heat_carriers": {"median_free_path_nm": 22, "median_speed_km_per_s": 2.8, "median_lifetime_ps": 8.0, "percent_of_heat_capacity_that_carries_half_the_heat": 0.49}, "frequency_below_which_heat_is_carried_cm-1": {"50%": 56, "90%": 240}, "percent_of_heat_by_frequency_cm-1": {"0 to 50": 45, "50 to 100": 32, "100 to 150": 8, "150 to 200": 3, "200 to 250": 2, "250 to 300": 1, "300 to 350": 2, "350 to 400": 2, "over 400": 4}, "percent_of_heat_by_branch": {"1": 19, "2": 24, "3": 26, "4": 2, "5": 4, "6": 1, "7 to 60": 24}, "modes_that_carry_the_most_heat": [{"branch": 3, "at": "q = (1/9, 0, −1/5)", "equivalent_wavevectors": 2, "frequency_cm-1": 45, "speed_km_per_s": 5.9, "lifetime_ps": 23, "percent_of_heat": 4.9}, {"branch": 3, "at": "q = (1/9, 0, 0)", "equivalent_wavevectors": 2, "frequency_cm-1": 47, "speed_km_per_s": 5.6, "lifetime_ps": 20, "percent_of_heat": 4.1}, {"branch": 3, "at": "q = (0, 1/9, 0)", "equivalent_wavevectors": 2, "frequency_cm-1": 36, "speed_km_per_s": 5.3, "lifetime_ps": 23, "percent_of_heat": 3.5}, {"branch": 3, "at": "q = (0, 1/9, 1/5)", "equivalent_wavevectors": 4, "frequency_cm-1": 61, "speed_km_per_s": 5.3, "lifetime_ps": 11, "percent_of_heat": 3.3}, {"branch": 3, "at": "q = (1/9, 1/9, −1/5)", "equivalent_wavevectors": 4, "frequency_cm-1": 56, "speed_km_per_s": 5.4, "lifetime_ps": 9.4, "percent_of_heat": 2.7}, {"branch": 2, "at": "q = (0, 1/9, 0)", "equivalent_wavevectors": 2, "frequency_cm-1": 22, "speed_km_per_s": 3.4, "lifetime_ps": 44, "percent_of_heat": 2.7}, {"branch": 3, "at": "q = (1/9, 1/9, 0)", "equivalent_wavevectors": 4, "frequency_cm-1": 58, "speed_km_per_s": 5.2, "lifetime_ps": 8.8, "percent_of_heat": 2.5}, {"branch": 1, "at": "q = (1/9, 1/9, −1/5)", "equivalent_wavevectors": 4, "frequency_cm-1": 30, "speed_km_per_s": 2.8, "lifetime_ps": 28, "percent_of_heat": 2.2}], "heat_capacity_weighted_anharmonic_linewidth_percent_of_frequency": 3.3, "cubic_forces_at_classical_thermal_displacements_percent_of_harmonic": 16, "four_phonon_percent_of_heat_carrying_phonons_scattering": 11, "tunnelling_percent_of_conductivity": 16}, "ground_state": {"method": "r²SCAN+U", "program": "dft", "energy_above_hull_meV_per_atom": 0, "magnetic_order": "antiferromagnetic"}, "notes_on_the_results": {"notes": ["The conductivity would be 11% higher without four-phonon scattering, and unchanged in the relaxation-time approximation.", "Our own correction for the longest sound waves, which phono3py's mesh samples poorly, gives 15% of the conductivity.", "Tunnelling isn't calculated again for the mean values without four-phonon scattering, with one isotope of each element and in grains, but is held at 0.44 W/(m K).", "By the fitted force constants, the lowest optical mode at Γ is 82 cm⁻¹, with 46% of its kinetic energy on Sr, 40% on W and 12% on O; and the lowest mode of the waves that double the cell, at q = (0, 0, 1/2), is 61 cm⁻¹, moving the atoms mostly along b, with 45% of its kinetic energy on Sr, 33% on W and 14% on O.", "A separate calculation of its harmonic spectrum, by frozen waves, found no imaginary mode at its own wavevectors.", "The remaining notes are on the crystal's structure and ground state.", "In rougher runs, whose k-points may differ, another magnetic order has nearly the lowest one's energy, and a gap in r²SCAN+U that is about 0.4 eV narrower."]}, "run_times": {"this_property": ["Drawing of randomly displaced supercells: 4 s on 4 vCPUs (AMD EPYC).", "r²SCAN+U single point, 40 runs (spin-polarised): from 45 s (120 atoms, 4 k-points) to 2.4 min (200 atoms, 4 k-points) on 16 vCPUs (AMD EPYC), summing to 51 min.", "PBEsol+U single point (40 atoms, 16 k-points, spin-polarised): 40 s on 4 vCPUs (AMD EPYC).", "PBEsol+U single point (40 atoms, 80 k-points, spin-polarised): 32 s on 16 vCPUs (AMD EPYC).", "PBEsol+U relaxation (40 atoms, 16 k-points, spin-polarised, 5 steps): 15 s on 16 vCPUs (AMD EPYC).", "PBEsol+U single point with band energies, 2 runs (40 atoms, 80 k-points, spin-polarised): 44 s (bands at 20 k-points) and 78 s (bands at 72 k-points) on 16 vCPUs (AMD EPYC).", "PBEsol+U DFPT permittivity and Born charges with their ground state (40 atoms, 32 k-points, 128-point k-mesh for the field's response in a reduced basis, spin-polarised): 8.7 min on 32 vCPUs (AMD EPYC).", "phono3py and FourPhonon, phonon Boltzmann transport with three-phonon scattering and randomly sampled four-phonon processes, after a fit of force constants to given forces (20 atoms, 405 three-phonon q-points): 7.7 min on 16 vCPUs (AMD EPYC).", "Together these used 21 vCPU-hours."]}}